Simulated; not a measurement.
{"formula": "La2Zr2O7", "space_group": "Fd-3m", "property": "the elastic constants, and the bulk, shear and Young's moduli", "method": {"name": "small strains, starting from the crystal as relaxed in vdW-DF3-opt2", "program": "VASP 6.6.1", "run_in": "vdW-DF3-opt2", "as_run": ["VASP strained the relaxed crystal, in vdW-DF3-opt2."], "in_general": "The cell is strained slightly along each independent direction, its atoms are relaxed, and the elastic constants are read from the stresses, in the ground state's own method and magnetic order. The moduli are Hill's means for a dense polycrystal at 0 K. They say how a perfect crystal gives at first, and nothing of when it yields or breaks. Our DFT code, VASP or ABINIT gives the forces and stresses, and our own scripts fit the constants to them. Outside our DFT code they also relax the atoms, and they correct VASP's stress for its cutoff."}, "notes": ["VASP strained the relaxed crystal, in vdW-DF3-opt2."], "structure": {"origin_choice": 2, "cell": {"a": 10.792}, "sites": [["La", "16c", 0, 0, 0], ["Zr", "16d", 0.5, 0.5, 0.5], ["O", "8a", 0.125, 0.125, 0.125], ["O", "48f", 0.4176, 0.125, 0.125]], "relaxed_in": "vdW-DF3-opt2", "starting_structure": "a measured one from the Crystallography Open Database"}, "values": {"bulk_modulus_in_GPa": 165, "shear_modulus_in_GPa": 86, "Young's_modulus_in_GPa": 221}, "notes_on_the_results": {"notes": ["Elastic constants in GPa (atoms relaxed under strains of about 1%): C₁₁ = 273, C₁₂ = 111, C₄₄ = 90.3.", "A polycrystal, by Hill's mean: bulk modulus 165 GPa, shear modulus 86.4 GPa, Young's modulus 221 GPa, Poisson's ratio 0.28."]}, "run_times": {"this_calculation": ["The learned potential PET-OMat, finite-difference Hessian to precondition DFT's relaxation, 2 runs (22 atoms): 11 to 12 s each on 4 vCPUs (AMD EPYC).", "VASP, vdW-DF3-opt2 relaxation in a fixed cell for the elastic constants, 2 runs (22 atoms, 4×4×4 k-mesh, 2 steps): 9.3 to 34 min each on 32 vCPUs (AMD EPYC).", "Together these used 23 vCPU-hours."]}}